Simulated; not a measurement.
{"formula": "NaTiF4", "space_group": "Pbcn", "property": "relaxed structure and formation energy", "method": {"name": "r²SCAN+U (U = 1.4 eV on Ti)", "program": "dft", "known_error": "On oxides and halides with a U in our tests, it missed measured formation enthalpies by 0.03 eV per atom and volumes by 1% on average. Its competing phases and elements may have used any of our builds. Put on one zero, their energies agreed within 0.13 meV per atom in nine of ten, but about one magnetic run in fifty ended in another state."}, "notes": ["A learned potential took the relaxation's first steps, and DFT finished it. No distortion of lower symmetry was looked for, except any that an order of spins or orbitals brings, so the crystal may be unstable against one.", "The hull is built from a list of measured and predicted phases of these elements, in the same method. Most of those were relaxed by a learned potential and then loosely by DFT, which in a few left the potential's cell as it was.", "The energies of the metals with a U, and of O₂, F₂ and Cl₂, each have a shift that is fitted to measured formation enthalpies.", "In our tests on fluorides of Cr and Co, the method favoured the metal's higher valence by about 0.2 eV per metal atom, which bears on the energy above the hull.", "A label such as F1 counts that element's sites, in the structure's order.", "The formation energy is relative to bcc Na, Ti's fitted energy and F₂'s fitted energy.", "In our tests on five chlorides and bromides, the gap in r²SCAN with a U was up to 1.5 eV too narrow. We have tested no fluoride, whose gap may be several eV too narrow.", "r²SCAN+U can choose the wrong magnetic order, or give one to a crystal that really has none.", "A U can give moments to a compound with one d electron that really has none, as it does the metal SrVO₃, and VO₂, whose ions really pair."], "caution": "Some of these results are doubtful; see the notes after them.", "values": {"formation_energy_eV_per_atom": -3.501, "energy_above_hull_meV_per_atom": 0, "band_gap_eV": 2.29, "gap_is_direct": false, "least_direct_gap_eV": 2.35, "density_g_per_cm3": 3.08, "volume_Å3_per_atom": 13.2, "magnetic_order": "antiferromagnetic", "kind_of_order_is_decided_in_this_method": true, "net_moment_μB_per_formula_unit": 0.0, "dimensions_of_bonding": 3, "is_polar": false, "nearest_neighbours_Å": {"Ti–F": 1.89, "Na–F": 2.22}, "neighbours": {"Na": "6 F (2 at 2.22, 2 at 2.28 and 2 at 2.40 Å) [NaF₆ octahedron, angles 70 to 110°]", "Ti": "6 F (2 at 1.89, 2 at 2.03 and 2 at 2.06 Å) [TiF₆ octahedron, angles 85 to 94°]", "F1": "1 Ti at 1.89 Å and 2 Na at 2.22 and 2.28 Å", "F2": "2 Ti at 2.03 and 2.06 Å (138° apart) and 1 Na at 2.40 Å"}, "shortest_distances_of_other_pairs_Å": {"Na–Ti": 3.36, "Na–Na": 3.82, "Ti–Ti": 3.82}, "lowest_mixture_of_other_formulas": [{"formula": "Na2TiF5", "space_group": "P2_1/c", "share_of_atoms": 0.533, "formation_energy_eV_per_atom": -3.373, "structure_is_from": "the Materials Project"}, {"formula": "NaTi3F10", "space_group": "Fdd2", "share_of_atoms": 0.467, "formation_energy_eV_per_atom": -3.596, "structure_is_from": "the Materials Project"}], "energy_above_that_mixture_meV_per_atom": -24}, "measured": ["Measured at an unlisted temperature: a = 4.976 Å, b = 5.755 Å and c = 11.070 Å (Omaly et al., Acta Crystallographica B 32, 2106, 1976; COD 2106927). The relaxed volume is 0.1% smaller. In the measured cell, the relaxed fractional coordinates put every atom within 0.10 Å of its measured place.", "Measured: volume 13.21 Å³/atom (diffraction)."], "structure": {"cell": {"a": 4.961, "b": 5.801, "c": 11.009}, "sites": [["Na", "4a", 0, 0, 0], ["Ti", "4c", 0, 0.3334, 0.25], ["F", "8d", 0.1794, 0.3097, 0.0991], ["F", "8d", 0.2447, 0.0757, 0.3159]], "relaxed_in": "r²SCAN+U (U = 1.4 eV on Ti)", "before_relaxation": {"source": "a measured one from the Crystallography Open Database", "space_group": "Pbcn", "cell": {"a": 4.976, "b": 5.755, "c": 11.07}, "sites": [["Na", "4a", 0, 0, 0], ["Ti", "4c", 0, 0.3442, 0.25], ["F", "8d", 0.1663, 0.3224, 0.0982], ["F", "8d", 0.2467, 0.0865, 0.3116]]}}, "notes_on_the_results": {"notes": ["Through its 6 F, Na shares edges with 2 Ti, and corners with 4 Na (Na–F–Na 116°) and 4 Ti. Through its 6 F, Ti shares edges with 2 Na, and corners with 4 Na and 4 Ti (Ti–F–Ti 138°).", "Another structure of this formula, one from the Materials Project in space group P2_1/c, lies 14 meV per atom above the crystal.", "Occupations of the d shells' natural orbitals, out of 1 for each spin, with U = 1.4 eV on Ti: Ti, majority 0.99, 0.21, 0.14, 0.10 × 2 and minority 0.19, 0.14, 0.09 × 2, 0.06.", "The electrons with a U may settle in several states, and this is the lowest that a search found in this cell.", "The band gap is indirect, from the zone-boundary point k = (0, 0.5, 0) to Γ. The least direct gap lies at a point near k = (0.19, 0.5, 0). Here k is in the reciprocal axes of the conventional cell."]}, "run_times": {"relaxation_and_ground_state": ["r²SCAN+U single point, 14 runs (24 atoms): from 11 s (24 k-points, light settings) to 34 s (24 k-points, spin-polarised, light settings) on 4 vCPUs (AMD EPYC), summing to 5.8 min.", "r²SCAN+U single point, 13 runs (spin-polarised): from 10 s (48 atoms, 12 k-points, light settings) to 32 s (24 atoms, 120 k-points) on 16 vCPUs (AMD EPYC), summing to 4.1 min.", "r²SCAN+U search for the lowest filling of the orbitals, 2 runs (24 atoms, 8 k-points, spin-polarised, light settings): 18 s to 2.8 min each on 4 vCPUs (AMD EPYC).", "r²SCAN+U relaxation (24 atoms, 36 k-points, spin-polarised, 7 steps): 20 s on 16 vCPUs (AMD EPYC).", "r²SCAN+U single point with band energies, 2 runs (24 atoms, 120 k-points, spin-polarised): 29 s (bands at 16 k-points) and 40 s (bands at 71 k-points) on 16 vCPUs (AMD EPYC).", "Together these used 2.1 vCPU-hours."]}}